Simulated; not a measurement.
{"formula": "Ba3Pd2", "space_group": "R-3c", "property": "plasma frequency and Fermi velocity", "method": {"name": "r²SCAN", "program": "The DFT code and BoltzTraP2 26.3.1", "known_error": "In our tests on 28 metals, its plasma frequencies missed the measured ones by 13% in the median and were mostly too high, most of all in the magnets Fe and FeSn, at 1.7 and 2.6 times the measured."}, "notes": ["BoltzTraP2 interpolated the bands from 72 irreducible k-points. The sums over the Fermi surface are at 300 K, without spin–orbit coupling. The plasma frequency is Drude's, unscreened. All electrons are taken to have one mean free path λ, which isn't calculated. Correlations that make electrons heavier are left out.", "These are the figures of the magnetic order that is given, and can change much with that order."], "caution": "The crystal's structure or ground state is in some doubt; see the notes after the results.", "values": {"plasma_frequency_eV": 2.04, "rms_fermi_velocity_1e5_m_per_s": 3.67, "resistivity_times_mean_free_path_1e-16_ohm_m2": 46.4, "lowest_plasma_frequency_eV": 1.82, "highest_plasma_frequency_eV": 2.42, "resistivity_times_mean_free_path_along_best_axis_1e-16_ohm_m2": 34.1, "resistivity_times_mean_free_path_along_worst_axis_1e-16_ohm_m2": 56.6, "spin_polarisation_of_current_percent": -21}, "structure": {"cell": {"a": 7.861, "c": 22.466}, "sites": [["Ba", "18e", 0.3222, 0, 0.25], ["Pd", "12c", 0, 0, 0.1633]], "relaxed_in": "r²SCAN", "starting_structure": "a calculated one from the Alexandria database"}, "ground_state": {"method": "r²SCAN", "program": "dft", "energy_above_hull_meV_per_atom": 41, "magnetic_order": "ferromagnetic", "kind_of_order_is_decided_in_this_method": false}, "notes_on_the_results": {"notes": ["The plasma frequency is 1.82 eV in the ab plane and 2.42 along c, with a root mean square of 2.04.", "The resistivity times λ is 56.6 × 10⁻¹⁶ Ω m² in the ab plane and 34.1 along c, with a harmonic mean of 46.4.", "The mean plasma frequency is 1.28 eV for the majority spin and 1.58 eV for the minority spin, which add in squares. In these sums the two spins have 0.13 and 0.34 states per eV and atom, with root-mean-square velocities of 4.42 and 3.34 × 10⁵ m/s. With one relaxation time, the current's spin polarisation is 21%, in favour of the minority spin.", "The remaining notes are on the crystal's structure and ground state.", "Another structure of this formula, one built by analogy with a form of Ca₃Pd₂, in space group R-3, lies 34 meV per atom below the crystal.", "The magnetic order is undecided, since no order with opposed spins was tried. DFT often gives a metal weak moments that the real one lacks, so this one's may not be real."]}, "run_times": {"this_property": ["r²SCAN single point with band energies, 3 runs (10 atoms, 245 k-points, spin-polarised): from 22 s (bands at 32 k-points) to 2.0 min (bands at 320 k-points) on 16 vCPUs, summing to 2.9 min.", "BoltzTraP2, band interpolation and Boltzmann transport, 2 runs (10 atoms): 4 s (9 bands, 32 irreducible k-points) and 4 s (10 bands, 72 irreducible k-points) on 4 vCPUs (AMD EPYC).", "Together these used 46 vCPU-minutes."]}}